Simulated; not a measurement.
{"what": "The passage of one Ag atom through monolayer 1H-MoS₂ with a vacancy of one Mo and three of its S neighbours (cut from the upper face).", "series": ["Metals through monolayer 1H-MoS₂ with a vacancy of one Mo and three of its S neighbours (cut from the upper face) (the metal changes)", "Ag through openings in monolayer 1H-MoS₂ (the opening changes)"], "method": "Plane-wave PAW DFT in our DFT code, with a smooth cutoff about 450 eV, Gaussian smearing of 0.01 eV, a dipole correction and a search for lower electronic states at each minimum and top. Structures, and every value that names no other method, are from r²SCAN+rVV10 on Γ alone, at its own lattice constant. The values of HSE06+rVV10, rev-vdW-DF2, RPBE are single points at those structures, and not their own minima or saddles. HSE06's rVV10 has our DFT code's own fitted damping. RPBE has no dispersion. Each value under energies includes the change that r²SCAN+rVV10 gave on a Γ-centred 3×3 k-mesh. The periodic cell is neutral, with one guest, and the sheet free-standing, with no substrate, metal film or field. Energies are static, with no zero-point or thermal terms, and with collinear spin and no spin–orbit coupling.", "search": "The learned potential PET-MAD-S 1.6 proposed the structures: it dropped the atom on up to ten spots of each face (or of one, where they're alike) and put it at 16 random places in the sheet, all within 2.4 Å of the defect's middle. The minima and tops given here were then relaxed in r²SCAN+rVV10, with every atom free and the cell fixed, the tops by a climbing elastic band. The atom was also dropped into the widest channel, and straight over the potential's best landing, in r²SCAN+rVV10 itself. The path is the lowest over all those hops, which may be joined through copies by symmetry. Hops that looked far lower than the highest weren't climbed. No path was tried on which the atom stays behind in place of one of the sheet's, so a lower route may exist. The landings and the path were chosen on the coarser k-mesh. In choosing the deepest minimum, one more within 0.15 eV of the lowest was also compared on the finer one.", "lab_check": "The barriers are unchecked, as we found no measured one for a metal's passage through a known opening. Against related measurements, mostly on supported sheets or bulk crystals, r²SCAN+rVV10 missed two of our marks. Taking a top under the free atom's energy plus 0.3 eV as passable, it gave 4 of 5 reported outcomes (3 of them inferred with DFT's help), but not the only one that was blocked, Au at bilayer silica. For K on graphene it gave a binding 46% (0.46 eV) stronger, and a height just over 7% lower, than those on graphite, against marks of 25% and 7%. It met our marks on 6 bond lengths in graphene's holes (1.2% off on average; 4 are EXAFS fits of N-doped carbon powders) and on adatoms' sites and magnetism (5 of 6 right, but not Co's site).", "known_errors": "The search can miss a lower path or minimum. A second one, with other random starts and twice the effort, moved 5 of 58 random cases' barriers by over 0.1 eV: one down by 0.4 eV (53%), and four up by 8 to 14%. Another learned potential led DFT to a barrier over 0.1 eV lower in 2 of 27 (by 4 to 5%), and to such a deeper minimum in 1 of 28 (by 7% of its binding). Cells about twice as large moved 10 barriers by 0.05 eV on average (1.5% of their mean, but 45% of the smallest), and their binding energies by up to 7%, though the cases that depend most on the k-mesh weren't among them. In 4 cases VASP, on the same structures, differed by up to 0.02 eV in the barrier (at most 8%) and up to 0.13 eV in the binding energy (29% of that one).", "definitions": "A minimum counts if the guest has pulled none of the sheet's atoms from its place and lies within 3.2 Å of the defect's axis, or else only where no other was found. A landing is the lowest such one that an atom dropped from that side relaxed into, which can lie within the sheet, or at which the proposed paths stopped at over 2.1 Å from the middle on that side, if the way from there has the same top. A barrier is the path's top over that landing, so it leaves out the energy to get away again afterwards. The binding energy is the free atom's and the empty sheet's, less that of the deepest minimum that counts, which needn't lie on the path. A height is over the sheet's middle plane, as that lies about the atom. The solid metal is fcc Ag.", "empty_sheet": {"cell": "Mo26S51", "unstrained_lattice_constant_A": 3.172, "faces_are_alike": false, "widest_straight_channel_radius_to_the_nuclei_A": 1.73, "cell_moment_muB": {"r²SCAN+rVV10": 0.0, "HSE06+rVV10": 0.0, "rev-vdW-DF2": 0.0, "RPBE": 0.0}, "highest_filled_and_lowest_empty_level_from_the_upper_vacuum_eV": {"r²SCAN+rVV10": [-5.88, -4.88], "HSE06+rVV10": [-6.18, -4.74]}, "about": "This is the lowest form that was found from starts near the plain cut. One whose atoms have hopped to other sites could be lower.", "largest_move_as_the_opening_relaxed_A": 2.43, "rebuilt": "Its lowest form that was found, which is used here, has moved one S from a height of -1.6 to 0.8 Å."}, "free_atom_moment_muB": {"r²SCAN+rVV10": 1.0, "HSE06+rVV10": 1.0, "rev-vdW-DF2": 1.0, "RPBE": 1.0}, "outcome": "In r²SCAN+rVV10 the opening holds the atom 1.7 eV more tightly than the perfect sheet does, so getting away costs more than passing.", "energies": {"barrier_from_above_eV": {"r²SCAN+rVV10": 0.36, "HSE06+rVV10": 0.33, "rev-vdW-DF2": 0.37, "RPBE": 0.44}, "barrier_from_below_eV": {"r²SCAN+rVV10": 0.32, "HSE06+rVV10": 0.29, "rev-vdW-DF2": 0.32, "RPBE": 0.38}, "binding_energy_eV": {"r²SCAN+rVV10": 2.58, "HSE06+rVV10": 2.48, "rev-vdW-DF2": 2.25, "RPBE": 1.48}, "top_over_the_free_atom_eV": {"r²SCAN+rVV10": -2.23, "HSE06+rVV10": -2.15, "rev-vdW-DF2": -1.88, "RPBE": -1.04}, "deepest_minimum_over_the_solid_metal_eV": {"r²SCAN+rVV10": 0.58}, "top_over_the_solid_metal_eV": {"r²SCAN+rVV10": 0.94}, "deepest_minimum_over_an_adatom_on_the_perfect_sheet_eV": {"r²SCAN+rVV10": -1.71, "HSE06+rVV10": -1.76, "rev-vdW-DF2": -1.54, "RPBE": -1.32}, "top_over_an_adatom_on_the_perfect_sheet_eV": {"r²SCAN+rVV10": -1.36, "HSE06+rVV10": -1.43, "rev-vdW-DF2": -1.17, "RPBE": -0.88}}, "agreement": {"barrier_from_above": "The 4 functionals span 0.11 eV (31% of r²SCAN+rVV10's value), and agree on the sign.", "binding_energy": "The 4 functionals span 1.10 eV (43% of r²SCAN+rVV10's value), and agree on the sign.", "top_over_the_free_atom": "The 4 functionals span 1.19 eV (53% of r²SCAN+rVV10's value), and agree on the sign."}, "rates": {"about": "log₁₀ of the passages a second of an atom at the upper landing, by Arrhenius's law with an assumed, and not calculated, attempt frequency of 10¹³ per second. It leaves out getting away on the far side, and the atom's leaving by easier ways.", "at_100_C": {"r²SCAN+rVV10": 8.1, "HSE06+rVV10": 8.5, "rev-vdW-DF2": 8.0, "RPBE": 7.1, "spread_in_decades": 1.5}, "at_400_C": {"r²SCAN+rVV10": 10.3, "HSE06+rVV10": 10.5, "rev-vdW-DF2": 10.2, "RPBE": 9.7, "spread_in_decades": 0.8}}, "landing_from_above": {"height_A": 1.58, "nearest_neighbours_A": {"S": [2.51], "Mo": [2.74, 2.85]}, "guest_hirshfeld_moment_muB": 0.02, "guest_bader_charge_e": 0.24, "largest_move_of_a_sheet_atom_A": 0.42, "cell_moment_muB": {"r²SCAN+rVV10": 1.0, "HSE06+rVV10": 1.0, "rev-vdW-DF2": 1.0, "RPBE": 1.0}, "highest_filled_and_lowest_empty_level_from_the_upper_vacuum_eV": {"r²SCAN+rVV10": [-5.54, -5.08], "HSE06+rVV10": [-5.89, -4.9]}}, "landing_from_below": {"height_A": -2.08, "nearest_neighbours_A": {"S": [2.63, 2.63], "Mo": [2.79, 2.79]}, "guest_hirshfeld_moment_muB": 0.03, "guest_bader_charge_e": 0.26, "largest_move_of_a_sheet_atom_A": 0.43, "cell_moment_muB": {"r²SCAN+rVV10": 1.0, "HSE06+rVV10": 1.0, "rev-vdW-DF2": 1.0, "RPBE": 1.0}, "highest_filled_and_lowest_empty_level_from_the_upper_vacuum_eV": {"r²SCAN+rVV10": [-5.66, -5.28], "HSE06+rVV10": [-6.0, -5.09]}}, "top_of_the_path": {"height_A": -1.19, "nearest_neighbours_A": {"S": [2.42, 2.42, 2.49], "Mo": [2.77, 2.77]}, "guest_hirshfeld_moment_muB": 0.07, "guest_bader_charge_e": 0.25, "largest_move_of_a_sheet_atom_A": 0.56, "cell_moment_muB": {"r²SCAN+rVV10": 1.0, "HSE06+rVV10": 1.0, "rev-vdW-DF2": 1.0, "RPBE": 1.0}, "highest_filled_and_lowest_empty_level_from_the_upper_vacuum_eV": {"r²SCAN+rVV10": [-5.73, -5.33], "HSE06+rVV10": [-6.02, -5.15]}, "energy_of_bending_the_sheet_alone_eV": 1.0}, "path": {"about": "From above to below, in r²SCAN+rVV10, without the finer mesh. Energies count from the landing from above, and the images' include the smearing's entropy.", "steps": [{"minimum_eV": 0.0, "height_A": 1.58, "nearest_neighbours_A": {"S": [2.51], "Mo": [2.74, 2.85]}}, {"hop": "climbed", "top_eV": 0.21, "images_height_A": [1.58, 1.43, 1.14, 0.91, 0.66, 0.43, 0.15, -0.04, -0.18], "images_eV": [0.0, 0.02, 0.1, 0.17, 0.21, 0.18, 0.08, 0.02, -0.01], "images_cell_moment_muB": [1.0, 1.0, 1.0, 1.0, 1.0, 1.0, 1.0, 1.0, 1.0]}, {"minimum_eV": -0.01, "height_A": -0.18, "nearest_neighbours_A": {"S": [2.35, 2.37, 2.42], "Mo": [2.98, 3.03, 3.14]}}, {"hop": "climbed", "top_eV": 0.36, "images_height_A": [-0.18, -0.59, -1.19, -1.67, -2.08], "images_eV": [-0.01, 0.12, 0.36, 0.2, 0.04], "images_cell_moment_muB": [1.0, 1.0, 1.0, 1.0, 1.0]}, {"minimum_eV": 0.04, "height_A": -2.08, "nearest_neighbours_A": {"S": [2.63, 2.63], "Mo": [2.79, 2.79]}}], "crosses_this_far_from_the_axis_A": 0.3}, "structures": {"about": "Cartesian positions in Å, from r²SCAN+rVV10, of the guest and of 24 of the sheet's atoms about its way.", "cell": [[14.276, 8.242, 0.0], [-14.276, 8.242, 0.0], [0.0, 0.0, 17.0]], "empty": ["Mo 4.71 -2.72 0.00", "Mo 3.17 0.05 -0.02", "S 4.70 -0.86 1.54", "S 4.72 -0.91 -1.57", "S -3.02 1.74 1.44", "S -3.20 1.85 -1.69", "S 1.18 -0.68 0.83", "Mo -1.60 2.76 -0.19", "S 0.07 1.60 -1.20", "Mo 1.65 2.79 -0.08", "S 3.13 1.86 1.53", "S 3.20 1.80 -1.61", "S 1.57 4.56 1.51", "S 1.64 4.57 -1.62", "Mo -1.59 -2.82 -0.08", "S -0.04 -3.64 1.53", "S 0.04 -3.67 -1.61", "Mo 1.54 -2.77 -0.02", "S 3.09 -3.64 1.54", "S 3.15 -3.63 -1.57", "S -3.16 -3.64 1.51", "S -3.14 -3.70 -1.62", "Mo -3.19 0.00 -0.19", "S -1.35 -0.86 -1.20"], "landing_from_above": ["Ag -1.19 -0.51 1.58", "Mo 4.73 -2.72 0.01", "Mo 3.16 0.05 0.03", "S 4.72 -0.86 1.56", "S 4.70 -0.90 -1.54", "S -3.00 1.71 1.45", "S -3.17 1.84 -1.70", "S 1.26 -0.76 1.08", "Mo -1.57 2.75 -0.17", "S 0.07 1.46 -1.05", "Mo 1.64 2.76 -0.04", "S 3.14 1.87 1.57", "S 3.18 1.79 -1.59", "S 1.57 4.57 1.53", "S 1.63 4.54 -1.60", "Mo -1.63 -2.74 -0.14", "S -0.07 -3.59 1.50", "S 0.07 -3.62 -1.61", "Mo 1.60 -2.76 0.01", "S 3.13 -3.67 1.56", "S 3.17 -3.62 -1.57", "S -3.17 -3.61 1.48", "S -3.17 -3.70 -1.65", "Mo -3.21 -0.02 -0.22", "S -1.53 -0.94 -1.57"], "landing_from_below": ["Ag 1.17 -0.68 -1.84", "Mo 4.73 -2.73 0.00", "Mo 3.15 0.00 0.00", "S 4.72 -0.88 1.55", "S 4.72 -0.93 -1.56", "S -3.01 1.74 1.42", "S -3.21 1.85 -1.72", "S 1.32 -0.76 1.22", "Mo -1.60 2.75 -0.22", "S 0.09 1.66 -1.32", "Mo 1.63 2.82 -0.10", "S 3.10 1.87 1.53", "S 3.18 1.78 -1.60", "S 1.56 4.58 1.51", "S 1.64 4.60 -1.63", "Mo -1.62 -2.82 -0.10", "S -0.07 -3.62 1.53", "S 0.05 -3.64 -1.60", "Mo 1.57 -2.73 0.00", "S 3.12 -3.65 1.55", "S 3.16 -3.62 -1.56", "S -3.18 -3.64 1.51", "S -3.16 -3.72 -1.63", "Mo -3.18 0.01 -0.22", "S -1.39 -0.91 -1.31"], "top_of_the_path": ["Ag 0.70 -0.41 -1.04", "Mo 4.74 -2.74 0.05", "Mo 3.22 -0.01 0.06", "S 4.77 -0.89 1.61", "S 4.73 -0.94 -1.53", "S -2.98 1.72 1.39", "S -3.23 1.87 -1.74", "S 1.40 -0.81 1.32", "Mo -1.60 2.77 -0.25", "S 0.05 1.86 -1.61", "Mo 1.60 2.81 -0.15", "S 3.07 1.89 1.52", "S 3.20 1.74 -1.58", "S 1.54 4.55 1.48", "S 1.64 4.62 -1.66", "Mo -1.64 -2.79 -0.15", "S -0.10 -3.60 1.52", "S 0.09 -3.64 -1.58", "Mo 1.62 -2.78 0.06", "S 3.15 -3.68 1.61", "S 3.18 -3.62 -1.53", "S -3.17 -3.61 1.48", "S -3.18 -3.73 -1.66", "Mo -3.20 0.00 -0.25", "S -1.58 -0.97 -1.61"]}, "run_times": ["relaxation with r²SCAN+rVV10 in our DFT code (3 atoms): 6 s on 8 vCPUs (AMD EPYC).", "starting structures, relaxed by the learned potential PET-MAD-S 1.6 (77 atoms): 66 s on 4 vCPUs (AMD EPYC).", "r²SCAN+rVV10 relaxations in our DFT code, with searches for lower electronic states, 34 runs (77 to 78 atoms): 94 to 564 s each on 16 vCPUs (AMD EPYC, Intel Xeon).", "a search for resting places and paths, by the learned potential PET-MAD-S 1.6 (78 atoms): 363 s on 8 vCPUs (AMD EPYC).", "r²SCAN+rVV10 climbing elastic band in our DFT code, with a search for lower electronic states at its top, 2 runs (78 atoms): 1,166 to 1,308 s each on 16 vCPUs (AMD EPYC).", "single points in our DFT code, with searches for lower electronic states, by r²SCAN+rVV10, rev-vdW-DF2, RPBE, 6 runs (1 to 78 atoms): 30 to 1,140 s each on 16 vCPUs (AMD EPYC).", "HSE06+rVV10 single point in our DFT code, started from r²SCAN+rVV10's, with searches for lower electronic states, 4 runs (77 to 78 atoms): 69 to 128 s each on one H200.", "single points in our DFT code, with searches for lower electronic states, by r²SCAN+rVV10 (77 atoms): 432 s on 16 vCPUs (AMD EPYC).", "HSE06+rVV10 single point in our DFT code, started from r²SCAN+rVV10's, with searches for lower electronic states (1 atoms): 14 s on one H100.", "r²SCAN+rVV10 relaxation of the solid metal in our DFT code (1 atoms): 7 s on 8 vCPUs (AMD EPYC)."]}